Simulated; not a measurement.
{"formula": "BeS", "space_group": "P4_2/mnm", "property": "refractive index and optical absorption", "method": {"name": "r²SCAN by independent particles, moved to HSE06's gap, without excitons, local fields, phonons or spin–orbit coupling", "program": "dft", "known_error": "In our tests on 54 crystals with direct gaps over 1.2 eV, it missed the refractive index measured below the gap by 3% on average, while Abbe numbers were about a quarter too high, and absorption near the edge was often only half the measured."}, "notes": ["Coordinates of k are in the reciprocal axes of the conventional cell.", "The remaining notes are on the crystal's structure and ground state.", "The gap in r²SCAN is typically 20 to 30% too narrow, by our tests."], "structure": {"cell": {"a": 5.907, "c": 3.46}, "sites": [["Be", "4f", 0.1689, 0.1689, 0], ["S", "4g", 0.1913, 0.8087, 0]], "relaxed_in": "r²SCAN", "starting_structure": "a calculated one from the Alexandria database"}, "values": {"refractive_index_at_long_wavelengths": 2.18, "electronic_permittivity": 4.77, "refractive_index_at_589_nm": 2.24, "refractive_index_at_589_nm_by_polarisation": {"across c": 2.25, "along c": 2.22}, "birefringence_at_long_wavelengths": 0.022, "birefringence_at_589_nm": 0.025, "abbe_number": 32, "onset_of_direct_absorption_at_1_per_μm_eV": 5.71, "onset_above_band_gap_eV": 1.42, "onset_of_direct_absorption_at_10_per_μm_eV": 6.44, "direct_absorption_at_589_nm_per_μm": 0, "efficiency_of_an_ideal_solar_cell_0.5_μm_thick_by_direct_absorption_percent": 0.0}, "ground_state": {"method": "r²SCAN", "program": "dft", "energy_above_hull_meV_per_atom": 59, "magnetic_order": "none"}, "notes_on_the_results": {"notes": ["Every transition is moved up by 0.58 eV, which makes the least direct gap 4.94 eV, as in HSE06. The band gap in HSE06 is 4.29 eV, and without phonons nothing is absorbed between the two.", "The transition across r²SCAN's least direct gap, at a point near k = (0, 0, 0.21), is weak: its Kane energy 2|p|²/m is 0.05 eV, as a mean over polarisations (0.07 across c and 0.00 along c). That is summed over the 2 transitions within about 0.03 eV of the lowest. The first transition at that point whose mean Kane energy is 1 eV or more lies 2.11 eV higher.", "Direct absorption that is under 1 per μm, but can still matter in a thick piece, begins at the least direct gap of 4.94 eV.", "Some polarisation reaches 1 per μm at 5.61 eV, and at 5.93 eV all of them do, a spread of 0.33 eV. By axis, it is first reached at 5.61 eV across c and 5.93 eV along c.", "Up to 12 eV, the mean ε₂, smoothed by 0.1 eV, has a peak of 16 at 8.0 eV.", "The onsets share the error of HSE06's gap. In our tests on crystals other than halides to which it gave 4 to 6 eV, HSE06 missed 14 measured band gaps by 0.4 eV on average, nearly always too narrow, and 28 edges of absorption by as much, either way.", "The remaining notes are on the crystal's structure and ground state.", "The crystal lies 59 meV per atom above another structure of this formula, a measured one (COD 9008836) in space group F-43m."]}, "run_times": {"this_property": ["HSE06 single point with band energies (8 atoms, 54 k-points, bands at 4 k-points): 7 s on 16 vCPUs (AMD EPYC).", "r²SCAN single point with independent-particle optics (8 atoms, 128 k-points, 42 bands, k·p interpolation between the k-points): 15 s on 4 vCPUs (AMD EPYC).", "r²SCAN single point with independent-particle optics (8 atoms, 128 k-points, 1 k-point for the optics, 15 empty bands): 5 s on 4 vCPUs (AMD EPYC).", "Together these used 3.2 vCPU-minutes."]}}